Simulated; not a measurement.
{"film": "amorphous Ga–Zn oxide (Ga:Zn = 5:1)", "defect": "one H in an oxygen vacancy", "series": "Single H atoms in oxygen vacancies in amorphous Ga–Zn oxide (Ga:Zn = 5:1), from site to site", "method": "Plane-wave PAW DFT in our DFT code, at the one k-point (¼, ¼, ¼) and at the film's own fixed lattice. r²SCAN found the structures, with the middle of a smooth cutoff at 330 eV in the searches and then at 540 eV. HSE06, DD-PBE0 and HISS are single points at those structures, at 510 eV. DD-PBE0 has 1/ε∞ = 0.309 of exact exchange, by the film's calculated ε∞, and HISS is a double range-separated hybrid. An even number of electrons was relaxed without spin, and then tested for a lower magnetic state in r²SCAN, but in the hybrids only at saddles with a narrow gap. \"HSE06, relaxed\" is no single point, but has each structure converged again in HSE06. At each charge DFT relaxed starting structures about the site, and for a full shell that stayed there a learned potential proposed more. The lowest form at the site was taken, which needn't be the lowest in the cell. Where hops were searched, it then settled, step by step, into any lower minimum that it reaches with its electrons kept, either over less than 0.2 eV or, if that minimum is no hop away, by a way no higher than its lowest hop. Values are for the settled form unless they say otherwise. Only forms with the H on metal were searched, and a hydroxyl beside trapped electrons may lie lower. Further electrons count as the defect's if a metal within 4.2 Å of the H has a good share of them, so their trap may be a new bond beside it. Some starts at −1 moved metals or an O by 1 to 3 Å to make room for one, and how fast such a form arises is unknown. The learned potential followed up only the first round of those starts, and only where that gave a new or lower form. A formation energy has the Fermi level at the conduction edge, counts O from ½O₂ and H from ½H₂ at rest, and has Kumagai and Oba's correction for a charge's images. A level (q/q′) is the Fermi level at which those charges tie. Levels are counted from the same method's conduction edge in the perfect cell, with its atoms at rest, so a negative one is in the gap and a positive one in the band. That edge is at Γ, from a 2×2×2 mesh. Electrons that spread over more than a quarter of the atoms are the band's, and give no value. Atoms' shares and charges, lengths and harmonic wavenumbers are r²SCAN's. A free energy adds the ideal gas and three modes for each atom that comes or goes, and no other change in the film's vibrations or edges. To see whether the glass itself had relaxed, each full shell's form was undone, with any missing O put back in the best of up to 25 holes. A form one hop away wasn't, and may include such a gain. It's the end of one of the lowest few hops, and others may end lower. In, Ga and Zn count as bonded to O within 2.65, 2.35 and 2.5 Å, and to H within 2.45, 2.2 and 2.25. A bond to O is broken or made if it passes that by 0.15 Å on both sides. Coordinates are in Å from the O, the vacant site, the H or the middle of two H.", "film's_making": "The film is modelled by 8 cubic, periodic and stoichiometric cells of 174 atoms, with no surface and no hydrogen of their own. A learned potential cooled each from a melt, at 10 K/ps from 1,900 to 700 K, at no pressure. r²SCAN relaxed the cells to zero pressure, though a cube keeps a shear stress of about 1 GPa, and aged them: it put a vacancy (neutral, and +2) or a proton at each O, or a hydride beside each metal atom, relaxed, undid that and relaxed again, and kept any form that was over 0.04 eV lower with no O–O or metal–metal bond. A wider search can still find lower ones. A sputtered or ALD film isn't made so, and its structure may differ.", "known_errors": "At 34 sites r²SCAN's search was repeated with twice the effort and another seed. Of their 60 forms, 49 kept their energy within 0.05 eV. Seven came out lower, by up to 0.4 eV (about 30% of r²SCAN's gap), and four higher, by up to 0.75. Forms in five compositions were relaxed again in cells eight times as large, in r²SCAN at the lower cutoff and with no new search. Some bare vacancies then gave their electrons to the band, and fell by 0.4 to 1.5 eV (30% of r²SCAN's gap or more), so the small cell can hold forms that a film wouldn't. They were all three neutral ones whose filled level lay within 0.3 eV of the conduction edge, three of 13 from there to 0.7, and seven of nine at +1 within 0.6, but none of 13 deeper forms. With electrons kept at the defect, 39 levels moved by 0.05 eV (root mean square; 4% of that gap), and 81 formation energies by 0.06, but 20 others, in which more than five atoms move over 0.5 Å, by 0.18 (15%). At the same structures, 16 r²SCAN levels differed in VASP by 0.04 eV, and 40 formation energies by 0.07 (root mean squares; 3 and 5% of the gap). From each method's conduction edge, 29 levels lay on average 0.57 eV higher in r²SCAN than in the RPA with G₀W₀'s edge, and 0.40 higher in HSE06 (19 and 14% of G₀W₀'s gap). DD-PBE0's and HISS's differed from the RPA's by 2 and 5% of it (root mean squares), though their gaps are 17% wider. Those tests were made before starts that rearrange the film were added at −1. With about twice the starts, that form's energy then stayed within 0.05 eV at 11 of 16 sites, fell at two, by up to 0.7 eV (about half of r²SCAN's gap), and rose at three, by up to 0.5. In cells eight times as large, 20 forms with two electrons trapped beside one H were relaxed again too. Five of the nine whose filled level lay over r²SCAN's conduction edge or within 0.3 eV of it gave them to the band, but none of 11 deeper ones. With their electrons kept, their levels moved by 0.05 eV (root mean square; 3% of r²SCAN's gap). ", "lab_check": "We found no measured thermodynamic level or formation energy of this defect in an amorphous film, so those and their trends with composition are unchecked. In crystalline ZnO, r²SCAN makes H on an O site a shallow donor, as is observed. Five of hydrogen's harmonic wavenumbers in crystalline ZnO and In₂O₃ were 5.3% from measured ones in r²SCAN (root mean square, with the stretches' anharmonicity taken out), which just misses our bar of 5%. This defect's two were 8% low and 5% high. HSE06's gap of amorphous InGaZnO₄ is 21% under measured ones, and DD-PBE0's and HISS's are 8 to 9% over.", "cell": {"atoms": "Ga60 Zn12 O102", "side_Å": 12.86, "film's_density_g/cm³": 5.2}, "site": "cell 7, site 72 (Ga3), an O that was chosen at random, apart from its cell's others", "that_O_in_the_perfect_film": {"its_metals_(and_how_many_O_each_has)": "Ga at 1.83 Å (4 O), Ga at 1.86 Å (4 O), Ga at 1.98 Å (5 O)", "Bader_charge_e": -1.34, "electron's_potential_energy_over_the_mean_at_O_eV": 0.26, "atoms_within_3.5_Å_xyz": "O 0.00 0.00 0.00; Ga 1.82 0.09 -0.11; Ga -1.15 0.94 -1.13; Ga -0.70 -1.67 0.79; O 0.18 -2.49 -0.64; O -1.74 1.89 0.39; O -2.46 -0.98 0.73; O -0.41 -1.01 2.57; O 2.34 -0.48 1.58; Ga -0.58 2.12 1.84; O 2.27 1.82 -0.53; O -0.23 2.10 -2.22; O 2.59 -1.07 -1.26; O 1.05 1.62 2.44; O -2.33 -0.09 -2.09; O 0.38 -0.80 -3.08; Ga 1.17 -0.15 3.12; Ga -2.97 0.70 1.38"}, "cell's_gap_eV": {"r²SCAN": 2.26, "HSE06": 3.5, "DD-PBE0": 4.81, "HISS": 4.45, "HSE06, relaxed": 3.53}, "calculated_static_permittivity_in_the_correction": 11.0, "charges": [{"charge": "+1", "starting_structures": "24", "hydrogen_is": "H on metal", "hydrogen": [{"nearest_O_Å": 2.43, "its_metals": "Ga at 1.56 Å (3 O)", "Bader_charge_e": -0.44}], "from_the_chosen_site_Å": 0.17, "film's_change": {"furthest_move": "Ga by 0.65 Å", "move_over_0.5_Å": "1 Ga", "bonds_broken": "1 Ga–O", "bonds_made": "1 Ga–O"}, "atoms_within_3.5_Å_xyz": "H 0.00 0.00 0.00; Ga 1.56 0.01 -0.03; Ga -0.96 -1.97 1.04; O -1.71 1.65 0.50; Ga -1.62 1.34 -1.30; O -0.02 -2.44 -0.43; O 2.19 -0.57 1.64; O 2.16 1.73 -0.40; O -0.54 -1.09 2.65; O 2.44 -1.11 -1.17; O -2.59 -1.12 0.82; Ga -0.69 2.07 2.00; O -0.22 2.00 -2.24; O 0.95 1.53 2.51; O 0.30 -0.87 -3.02; O -2.47 -0.11 -2.03; Ga 1.05 -0.24 3.19; Ga 1.14 2.88 -1.38; Ga -3.05 0.56 1.49", "H's_wavenumbers_cm⁻¹": [1907, 801, 623], "formation_energy_eV": {"r²SCAN": 3.47, "HSE06": 3.53, "DD-PBE0": 4.07, "HISS": 3.99, "HSE06, relaxed": 3.55}, "of_which_the_images'_correction_in_r²SCAN_eV": 0.12, "to_add_for_a_free_energy_eV": {"for its O, against 0.2 bar of O₂": {"100 °C": -0.41}, "for its H, against 0.05 bar of H₂": {"100 °C": 0.32, "250 °C": 0.44}, "note": "Those two gases can't be in equilibrium together. In H₂, water sets a far lower potential for O, which wasn't calculated."}}, {"charge": "0", "starting_structures": "11, of which 7 gave electrons to the conduction band", "hydrogen_is": "H on metal", "hydrogen": [{"nearest_O_Å": 2.355, "its_metals": "Ga at 1.59 Å (3 O), Ga at 1.86 Å (3 O)", "Bader_charge_e": -0.47}], "trapped_electrons": {"of_the_highest_filled_level": "Ga with 4 O has 26% (and gains 0.41 e), Ga with 3 O has 16% (and gains 0.27 e)", "closest_of_those_metals": "Ga–Ga at 2.92 Å, against 3.14 in the perfect film"}, "from_the_chosen_site_Å": 0.88, "film's_change": {"furthest_move": "O by 2.07 Å", "move_over_0.5_Å": "9 O and 3 Ga", "bonds_broken": "5 Ga–O", "bonds_made": "2 Ga–O and 1 Zn–O"}, "trapped_electrons'_Kohn–Sham_level_eV": {"r²SCAN": -0.56, "HSE06": -1.19, "DD-PBE0": -2.33, "HISS": -1.81, "HSE06, relaxed": -1.24}, "formation_energy_eV": {"r²SCAN": 5.52, "HSE06": 5.45, "DD-PBE0": 5.56, "HISS": 5.82, "HSE06, relaxed": 5.45}}, {"charge": "−1", "starting_structures": "60, of which 26 gave electrons to the conduction band, 1 trapped their charge elsewhere in the film and 7 went to another place or bonding", "hydrogen_is": "H on metal", "hydrogen": [{"nearest_O_Å": 2.334, "its_metals": "Ga at 1.54 Å (3 O)", "Bader_charge_e": -0.42}], "trapped_electrons": {"of_the_highest_filled_level": "Ga with 3 O has 22% (and gains 0.65 e), Ga with 3 O has 19% (and gains 0.58 e)", "closest_of_those_metals": "Ga–Ga at 2.47 Å, against 3.25 in the perfect film"}, "from_the_chosen_site_Å": 2.81, "film's_change": {"furthest_move": "O by 1.03 Å", "move_over_0.5_Å": "3 O", "bonds_broken": "2 Ga–O and 1 Zn–O", "bonds_made": "1 Ga–O and 1 Zn–O"}, "atoms_within_3.5_Å_xyz": "H 0.00 0.00 0.00; Ga -1.22 -0.24 0.91; O 0.11 1.98 -1.24; O 1.38 -0.67 -1.87; Ga 0.14 0.58 -2.45; O -0.20 -1.06 2.35; O -2.51 -0.91 -0.30; Ga 0.56 -2.30 -1.30; O 2.19 1.19 1.19; Ga 1.83 2.09 -0.42; O -2.01 1.21 1.68; O 1.33 -2.62 0.47; Ga -1.77 -1.72 -1.86; Zn 1.46 -0.09 2.73; O -1.41 -0.19 -2.94; Ga 0.29 -2.77 1.99", "H's_wavenumbers_cm⁻¹": [2051, 759, 648], "trapped_electrons'_Kohn–Sham_level_eV": {"r²SCAN": -1.1, "HSE06": -1.86, "DD-PBE0": -3.02, "HISS": -2.54, "HSE06, relaxed": -1.87}, "formation_energy_eV": {"r²SCAN": 5.02, "HSE06": 4.63, "DD-PBE0": 4.18, "HISS": 4.62, "HSE06, relaxed": 4.57}, "of_which_the_images'_correction_in_r²SCAN_eV": 0.13, "to_add_for_a_free_energy_eV": {"for its O, against 0.2 bar of O₂": {"100 °C": -0.41}, "for its H, against 0.05 bar of H₂": {"100 °C": 0.33}, "note": "Those two gases can't be in equilibrium together. In H₂, water sets a far lower potential for O, which wasn't calculated."}}], "level_(+1/−1)_from_the_conduction_edge_eV": {"r²SCAN": 0.78, "HSE06": 0.55, "DD-PBE0": 0.06, "HISS": 0.32, "HSE06, relaxed": 0.51}, "stable_charge_at_the_conduction_edge,_before_any_hop": {"r²SCAN": "+1", "HSE06": "+1", "DD-PBE0": "+1", "HISS": "+1", "HSE06, relaxed": "+1"}, "those_methods_agree_on_it": true, "formation_energy_of_this_site's_vacancy_with_no_H,_before_any_settling_elsewhere,_by_charge_eV": {"+2": {"r²SCAN": 4.25, "HSE06": 4.62, "DD-PBE0": 5.8, "HISS": 5.65, "HSE06, relaxed": 4.68}, "0": {"r²SCAN": 3.89, "HSE06": 3.68, "DD-PBE0": 3.79, "HISS": 4.06, "HSE06, relaxed": 3.67}}, "energy_of_filling_it_from_H₂,_for_each_H,_with_electrons_at_the_conduction_edge_eV": {"from charge 0 to +1": {"r²SCAN": -0.42, "HSE06": -0.15, "DD-PBE0": 0.28, "HISS": -0.07, "HSE06, relaxed": -0.12}, "from charge +2 to +1": {"r²SCAN": -0.78, "HSE06": -1.09, "DD-PBE0": -1.73, "HISS": -1.66, "HSE06, relaxed": -1.13}}, "notes": ["At charge 0, in r²SCAN, the highest filled level lies over the conduction edge or within 0.6 eV of it, so in a larger cell the band may take its electrons."], "note_on_the_runs": "A run of rough relaxations has up to four, with the time of all and the steps of the longest.", "run_times": ["rough r²SCAN relaxations of a search, in our DFT code, 45 runs (174 atoms): 52 to 2,551 s each on 4 vCPUs (AMD EPYC, Intel Xeon).", "relaxations with a learned potential, and not DFT, 2 runs (174 atoms): 7 to 12 s each on one shared H100.", "r²SCAN relaxation and single point, in our DFT code, 4 runs (174 atoms): 268 to 486 s each on 8 vCPUs (AMD EPYC, Intel Xeon).", "single points in HSE06, DD-PBE0, HISS, with the search for lower states, in our DFT code, 4 runs (174 atoms): 38 to 147 s each on one H100.", "HSE06 relaxation and single point, in our DFT code, 4 runs (174 atoms): 26 to 57 s each on one H100.", "r²SCAN force constants by finite differences, in our DFT code, 3 runs (174 atoms): 181 to 359 s each on 8 vCPUs (AMD EPYC, Intel Xeon).", "the molecule O₂ in each method, in our DFT code (2 atoms): 44 s on one H200.", "the molecule H₂ in each method, in our DFT code (2 atoms): 41 s on one H200.", "single points in r²SCAN, HSE06, DD-PBE0, HISS, with the search for lower states, in our DFT code (174 atoms): 127 s on one H100.", "single points in HSE06, with the search for lower states, in our DFT code (174 atoms): 41 s on one H100."]}